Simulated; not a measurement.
{"material": "amorphous Ge₂₈S₅₆Se₁₆", "nominal_atomic_percent": {"Ge": 28.0, "S": 56.0, "Se": 16.0}, "how_its_cells_were_made": "A learned potential (a NEP) cooled 6 melts of about 100 atoms (starting temperature 1200 K) at 0.7 K/ps, under 0.3 GPa, and another, PET-MAD, annealed them. VASP, in r²SCAN+rVV10 without spin, then relaxed each glass's atoms and volume at 0 K. The melts were cooled under a load, which was chosen to bring six trial glasses near their measured densities. So fast a quench leaves more disorder than a real glass has, and the composition may really crystallise or unmix.", "cell": "Number 4 of 6. One cell's values scatter about the glass's.", "atoms_in_the_cell": {"Ge": 28, "S": 56, "Se": 16}, "structure": {"method": "A learned potential's quench, last relaxed in r²SCAN+rVV10 by our DFT code.", "cubic_cell_side_angstrom": 14.494, "positions_angstrom": {"Ge": [[10.43, 1.29, 9.81], [3.43, 0.95, 4.68], [11.93, 4.39, 9.04], [4.2, 3.02, 2.75], [0.37, 8.86, 1.9], [0.74, 1.13, 13.51], [7.28, 11.01, 13.46], [5.31, 2.97, 9.58], [11.27, 6.57, 11.96], [14.18, 11.09, 9.91], [12.61, 11.28, 3.47], [13.91, 1.88, 1.88], [1.33, 12.38, 12.48], [5.12, 5.68, 2.18], [3.04, 0.41, 10.63], [8.63, 13.62, 0.65], [12.94, 0.16, 4.47], [12.02, 7.93, 3.7], [9.76, 13.19, 12.16], [12.48, 7.0, 0.11], [4.35, 5.83, 8.58], [5.7, 11.51, 6.49], [8.61, 3.06, 8.59], [7.78, 7.67, 12.9], [3.42, 13.99, 7.25], [3.57, 8.86, 3.52], [13.59, 12.11, 6.73], [4.19, 8.19, 6.8]], "S": [[11.53, 13.22, 3.51], [13.24, 14.33, 6.65], [6.01, 4.38, 11.16], [8.28, 12.43, 4.69], [11.04, 9.88, 4.18], [3.97, 4.25, 0.89], [6.59, 3.18, 7.74], [9.0, 0.41, 13.37], [8.64, 2.29, 10.69], [4.34, 0.8, 2.62], [14.06, 7.57, 7.03], [0.79, 11.5, 8.01], [3.36, 3.87, 8.95], [4.3, 12.15, 8.11], [2.66, 9.2, 5.54], [11.42, 12.3, 13.35], [11.4, 6.47, 5.26], [6.73, 12.44, 0.58], [11.11, 7.04, 1.87], [12.45, 0.75, 0.58], [8.08, 11.87, 11.54], [11.73, 5.14, 13.63], [3.44, 6.66, 3.31], [9.89, 1.47, 7.65], [11.67, 11.51, 7.74], [1.08, 2.64, 0.65], [7.63, 6.0, 14.39], [5.89, 8.45, 11.88], [1.93, 1.96, 11.81], [8.62, 9.34, 14.1], [0.93, 9.49, 10.84], [2.35, 9.9, 1.97], [2.02, 0.52, 8.66], [5.55, 9.95, 3.44], [3.12, 7.7, 8.73], [8.52, 0.45, 2.48], [13.02, 1.38, 13.2], [7.19, 13.87, 3.58], [2.19, 13.74, 5.41], [4.9, 11.67, 4.36], [14.07, 12.9, 11.2], [13.1, 3.38, 3.33], [0.26, 0.3, 3.23], [10.79, 13.65, 10.26], [11.94, 8.45, 12.98], [12.19, 2.55, 10.32], [5.22, 0.94, 10.44], [14.38, 11.33, 4.8], [6.04, 4.08, 3.46], [7.63, 12.71, 6.59], [11.74, 2.07, 4.18], [5.32, 10.02, 13.1], [12.23, 10.21, 9.24], [12.08, 7.41, 7.01], [6.21, 5.98, 9.88], [4.96, 0.79, 6.3]], "Se": [[14.35, 7.86, 3.95], [13.37, 4.05, 7.14], [1.27, 13.55, 0.01], [6.66, 7.27, 1.46], [0.34, 7.06, 0.35], [4.98, 6.02, 6.32], [10.23, 11.84, 0.67], [3.41, 12.72, 11.43], [9.06, 6.76, 11.12], [13.38, 10.62, 1.29], [6.26, 9.32, 7.07], [9.77, 5.08, 8.28], [12.85, 6.23, 10.23], [2.53, 3.12, 4.44], [0.5, 5.55, 7.73], [1.08, 10.08, 12.96]]}}, "density": {"method": "The volume that VASP's r²SCAN+rVV10 gave after the learned potential's quench.", "known_error": "It was about 4% under the measured density in 32 chalcogenide glasses and films.", "g_per_cm3": 2.78}, "thermal_conductivity": {"method": "Calculated by the harmonic theory of Allen and Feldman, in r²SCAN+rVV10 without spin, by our plane-wave PAW DFT code. That relaxed the cell's atoms again at its volume, to 0.003 eV/Å, and found its force constants by perturbation theory, at 300 eV and Γ. They were interpolated to 4×4×4 wavevectors, with the long-ranged forces of the Born charges. A mode's diffusivity sums its couplings to the others by the heat flux, and we gave that sum's delta function a Gaussian's standard deviation of 0.59 meV, which is four spacings of the lower half of the modes. The modes have Bose–Einstein statistics, and the structure is frozen at every temperature. Anharmonicity, the long free paths of sound waves, any electrons' heat and a film's interfaces are left out.", "known_error": "It usually reads low, and it failed its check on changes. For about 35 chalcogenide glasses and films at room temperature, it gave a median of about 0.75 of the measured value, and 0.6 to 1.15 for eight in ten. Most bulk selenides read about 0.7, as did Ge₂Sb₂Te₅, the best-measured film, while one laboratory's films and two Te-rich glasses mostly read high. It followed the changes among bulk Ge–Ga–Se glasses, but among like tellurides it did worse than assuming none. Other temperatures are unchecked, and many such glasses soften or crystallise below 600 K.", "at_300_k_w_per_m_k": 0.144, "along_x_y_and_z_at_300_k_w_per_m_k": [0.107, 0.149, 0.176], "by_temperature_w_per_m_k": {"100 K": 0.12, "150 K": 0.132, "200 K": 0.138, "250 K": 0.142, "300 K": 0.144, "400 K": 0.147, "500 K": 0.148, "600 K": 0.149}}, "dielectric_response": {"method": "Perturbation theory in r²SCAN+rVV10 by our DFT code, on one shifted k-point, with the ions' part from the harmonic modes at Γ. One soft mode can dominate that part in a cell.", "known_error": "These weren't checked against measurements, and defect levels in a quenched cell's gap can inflate them. In 99 chalcogenide cells the electronic constant was a median 6% above that of a method in VASP, and the static one 9%.", "electronic_dielectric_constant": 4.32, "static_dielectric_constant": 5.57, "mean_born_charges_e": {"Ge": 2.38, "S": -0.97, "Se": -0.78}}, "run_times": ["r²SCAN+rVV10 relaxation, perturbation theory with a field and Allen–Feldman sums in our DFT code (100 atoms): 843 s on 16 vCPUs (AMD EPYC)."]}